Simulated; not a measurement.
{"formula": "Dy2O3", "space_group": "Ia-3", "property": "point defect", "of": {"defect": "C on O's site"}, "method": {"name": "DD-RSH-CAM supercell at one k-point, with the atoms relaxed from where r²SCAN left them after a search in PBEsol, and corrected for its size, with r²SCAN's changes of energy in a larger supercell of 160 atoms", "program": "VASP 6.6.1, with our DFT code for the band gap and the permittivities, and pydefect 0.10.1 for the correction", "known_error": "Four deep acceptors' levels were 0.4 to 1.2 eV deeper than measured; those tests had no larger supercell and no relaxation in the hybrid."}, "notes": ["In our tests on nine oxides of Zn, Cd or main-group metals, DD-RSH-CAM's gap was always wider than the measured one, by 0.7 eV on average. So this gap may be too wide, and levels may lie nearer one edge or both than is given.", "The remaining notes are on the crystal's structure and ground state.", "Dy is calculated as trivalent, with its 4f electrons held in the core, so their moment and levels are left out. Its PAW file is pslibrary's, regenerated with an added f projector that was set by agreement with VASP.", "The gap in r²SCAN is usually too narrow, but the 4f levels that are left out, above all Pr's and Tb's, can really lie inside a wide gap, and make the real one narrower still."], "caution": "Some of these results are doubtful; see the notes after them.", "values": {"host_band_gap_eV": 6.91, "stable_charges": null, "transition_levels": [{"charges": "+4/+2", "above_valence_band_eV": 3.78, "below_conduction_band_eV": 3.13}, {"charges": "+2/-1", "above_valence_band_eV": null, "below_conduction_band_eV": null}, {"charges": "-1/-2", "above_valence_band_eV": 5.15, "below_conduction_band_eV": 1.76}]}, "structure": {"cell": {"a": 10.598}, "sites": [["Dy", "8a", 0, 0, 0], ["Dy", "24d", 0.2825, 0, 0.25], ["O", "48e", 0.0986, 0.141, 0.6295]], "relaxed_in": "r²SCAN", "starting_structure": "a calculated one from the Materials Project"}, "ground_state": {"method": "r²SCAN", "program": "our DFT code", "energy_above_hull_meV_per_atom": 0, "magnetic_order_without_4f_moments": "none"}, "notes_on_the_results": {"notes": ["Charges from +4 to −2 were calculated, in a supercell of 80 atoms whose images lie 10.6 Å apart. There, at one mean-value k-point, away from Γ, VASP relaxed 58 defect structures with PBEsol, and then, with r²SCAN, the best at each charge that the defect held. A relaxation stops, often at its first step in the second functional, once it is predicted to gain under 4 meV more in the first or 8 meV in the second, and that gain is counted. One that runs out of steps may have up to 50 meV left. The size correction (after Kumagai and Oba) uses a static permittivity of 12.8.", "VASP then relaxed the perfect cell and seven of the defect's structures in DD-RSH-CAM, on the same lattice. The perfect cell's atoms moved by up to 0.02 Å, which gained 0.08 eV, and the defect's structures were given the same moves beforehand. The valence-band top is the perfect cell's highest level, moved by r²SCAN's step from its k-point to the true top. The gap of 6.91 eV is DD-RSH-CAM's by our DFT code on r²SCAN's structure, plus the 0.02 eV by which relaxing widened it at the cell's k-point. The 4f electrons of Dy are held in the core, so any band edge, level or trapping that they would bring is left out. DD-RSH-CAM's share of exact exchange falls from 100% at short range to 26% at long range, which is the inverse of the crystal's electronic permittivity, and is half way between at 0.4 Å.", "The study in r²SCAN has these doubts. The closed shell at a charge of 0 came out unstable beside a stable open one, from whose structure it wasn't started. So a lower form or spin of it may have been missed, and its energy and levels aren't settled. That charge may be the lowest in mid-gap, so the energy there isn't settled. The hybrid started only from its structures, so a level beside a charge of 0 isn't settled here either.", "With r²SCAN, VASP also relaxed the states that are stable or nearly so in a larger supercell, of 160 atoms whose images lie 15.0 Å apart, and corrected them likewise. That changed their energies by +0.13 eV at +4, +0.08 eV at +3, +0.07 eV at +2, −0.02 eV at +1, −0.04 eV at 0, −0.01 eV at −1 and +0.01 eV at −2. DD-RSH-CAM wasn't run in that cell, and its energies at those charges are given the same changes.", "As the Fermi level rises through the gap, the defect's charge seems to go from +4 to +2, then −1, then −2. (+4/+2) lies 3.78 eV above the valence-band top and 3.13 eV below the conduction-band bottom. It takes more than one electron at once, but there the charge +3 lies 0.04 eV higher, so near that a negative U isn't shown. (+2/−1) isn't settled, and came out 4.28 eV above the valence-band top and 2.63 eV below the conduction-band bottom. It takes more than one electron at once (negative U), and there the charge +1 lies 0.09 eV higher and 0 lies 0.33 eV higher. (−1/−2) lies 5.15 eV above the valence-band top and 1.76 eV below the conduction-band bottom.", "Counting from the valence-band top, the study from r²SCAN's energies, in HSE06's gap of 5.5 eV, has (+4/+3) at 2.38 eV; (+3/+2) at 2.41 eV; (+2/+1) at 3.02 eV; (+1/−1) at 3.12 eV; (−1/−2) at 4.14 eV. That puts (+4/+3) 3.11 eV, (+3/+2) 3.07 eV, (+2/+1) 2.47 eV, (+1/−1) 2.37 eV and (−1/−2) 1.34 eV below HSE06's conduction-band bottom. Not all of that study's levels are settled.", "At a charge of −2, it has 4 Dy at 2.23 to 2.30 Å, where O had 4 Dy at 2.26 to 2.31 Å. At a charge of −1, with one unpaired electron and 78% of the atoms' spin on one C and one Dy, it has 4 Dy at 2.30 to 2.33 Å, where O had 4 Dy at 2.26 to 2.31 Å. At a charge of +2, with two unpaired electrons and 54% of the atoms' spin on one C, it has 1 O at 1.35 Å and 1 Dy at 2.41 Å, where O had 4 Dy at 2.26 to 2.31 Å, and lies 1.2 Å off the site, and one O atom has moved 0.7 Å towards the defect's site. At a charge of +4, it has 2 O at 1.30 Å, where O had 4 Dy at 2.26 to 2.31 Å, and lies 2.2 Å off the site.", "At a charge of 0 it can rearrange, but the best such structure that was found misses being stable by 0.33 eV where it comes nearest: it has 1 O at 1.61 Å and 1 Dy at 2.38 Å, where O had 4 Dy at 2.26 to 2.31 Å, and lies 1.6 Å off the site.", "The defect's own relaxation in DD-RSH-CAM gained 0.13 eV at +4, 0.10 eV at +3, 0.08 eV at +2, 0.07 eV at +1, 0.05 eV at 0, 0.01 eV at −1 and 0.03 eV at −2.", "The following capture's numbers are only for information, and aren't settled, since one of its two states isn't counted as stable. At a charge of +2 the defect can capture a hole from the valence-band top, which frees 3.74 eV. The atoms then rearrange, by 11.9 amu^½ Å in mass-weighted distance, and give 2.42 eV to phonons, so the emission peaks at 1.32 eV. Of that relaxation, 0.45 eV is the correction for the cell's size, mostly for the ions' polarisation beyond it. The motion and its forces are only those within the cell. An atom moves by 1.5 Å or more, so that distance is too long if a like site lies nearer. By the forces that set off that motion, the phonons' mean energy is 84 meV, and so the Huang–Rhys factor is 29. That makes the band 1.06 eV wide at half its height in the cold, and 1.10 eV at 300 K. The two states' parabolas cross 0.18 eV up, which is the classical barrier to capture without light. Any error in DD-RSH-CAM's gap passes into these energies. This capture is at the level (+3/+2), 3.74 eV above the valence-band top and 3.17 eV below the conduction-band bottom. That isn't among the levels above, since the state at a charge of +3 misses being stable by 0.04 eV where it comes nearest. In that state, with one unpaired electron and 59% of the atoms' spin on one C, it has 2 O at 1.41 Å, where O had 4 Dy at 2.26 to 2.31 Å, and lies 2.1 Å off the site.", "At a charge of +4 at least one starting structure didn't settle, or rearranged the whole cell, and is left out.", "No charge more positive than +4 was calculated, though it may reach one, so a level may be missing. Each charge's spin was chosen in PBEsol, at a k-point that splits degenerate levels, so a higher one may be the true one. At a charge of +4 it has moved so far that it is really an interstitial beside a vacancy. Only the nearest neighbours are listed, so longer bonds may be left out.", "The remaining notes are on the crystal's structure and ground state.", "Only estimates put some other structures of this formula higher, so one may still be lower. They rest partly on a stored DFT result in VASP's r²SCAN+rVV10, shifted by a fit to the scale of our DFT code's r²SCAN, and partly on a structure that a learned potential relaxed, and DFT didn't."]}, "run_times": {"this_property": ["Our DFT code, r²SCAN DFPT permittivity and Born charges with their ground state (40 atoms, 3×3×3 k-mesh): 87 s on 16 vCPUs (AMD EPYC).", "Our DFT code, RPA@r²SCAN dielectric matrix at one q-point with its ground state (40 atoms, 1 k-point, 2,483 empty bands, 100 eV screening cutoff): 50 s on 16 vCPUs (AMD EPYC).", "Our DFT code, DD-RSH-CAM single point (40 atoms, 2×2×2 k-mesh): 90 s on 16 vCPUs (AMD EPYC).", "Our DFT code, DD-RSH-CAM's screened stand-in single point with band energies (40 atoms, 2×2×2 k-mesh, bands at 2 k-points): 3.1 min on 16 vCPUs (AMD EPYC).", "Our DFT code, r²SCAN single point (40 atoms, 3×3×3 k-mesh): 10 s on 4 vCPUs (AMD EPYC).", "Our DFT code, HSE06 single point with band energies (40 atoms, 2×2×2 k-mesh, bands at 2 k-points): 2.6 min on 16 vCPUs (AMD EPYC).", "Our DFT code, r²SCAN single point with band energies (40 atoms, 32 k-points, bands at 4 k-points): 18 s on 4 vCPUs (AMD EPYC).", "Our DFT code, r²SCAN DFPT Γ-point phonons, permittivity and Born charges with their ground state (40 atoms, 3×3×3 k-mesh): 9.3 min on 16 vCPUs (AMD EPYC).", "pydefect, finite-size charge corrections, 62 runs: 1 to 3 s each on 4 vCPUs, summing to 2.2 min.", "Its runs, timed or not, include those on the perfect crystal, and the semilocal search for the defect's structures."]}}